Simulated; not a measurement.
{"formula": "Ba4TeS3", "space_group": "Cmmm", "property": "lattice thermal conductivity", "of": {"temperature_K": 600}, "method": {"name": "the phonons' Boltzmann equation with three-phonon, four-phonon and isotope scattering, and wave-like tunnelling between branches, on forces from r²SCAN+rVV10", "program": "The DFT code, phono3py 4.13 and FourPhonon 1.3, with our own scripts for the force constants", "known_error": "In our test of r²SCAN near 300 K on 7 crystals with such strongly damped phonons, it was typically a factor of 1.4 from the measured value, and mostly too low."}, "notes": ["Te and S are ordered here on sites with like surroundings, over which a real sample may mix them at random. The conductivity is the ordered model's. Scattering by disorder is left out, so the disordered alloy's may be several times lower, above all where it mixes unlike masses.", "The conductivity is a mean over directions, for the perfect lattice as it is at 0 K, whether or not that survives to this temperature.", "The force constants were fitted to the forces in 140 randomly displaced supercells, with Born charges found by perturbation theory with r²SCAN.", "The strongest bonds set the cubic forces' share, which says little of a loosely held atom.", "The carriers' medians are weighted by the heat that each mode carries, and that of the free path needn't be the product of the other two. These medians follow whichever modes still carry the heat, so more scattering can raise them.", "Branches are counted from the lowest at each wavevector.", "The phonons' mesh has 1,530 wavevectors, and a listed mode's share of the heat is that of all its equivalent wavevectors together. The modes nearest Γ also stand for the longer waves that the mesh misses, so their shares, and those of the lowest frequencies, depend on the mesh.", "Tunnelling between branches is in the conductivity, and is left out of the shares of the heat and of the medians.", "An element's sites are numbered in the order in which the structure lists them.", "Wavevectors q are in the reciprocal axes of the conventional cell. After ≡ comes the shortest equivalent one.", "The values leave out spin–orbit coupling.", "The remaining notes are on the crystal's structure and ground state.", "The gap in r²SCAN+rVV10 is typically 20 to 30% too narrow, by our tests.", "With spin–orbit coupling a gap in r²SCAN+rVV10 is usually too narrow, so it needn't be nearer the real one than the gap without."], "caution": "Some of these results are doubtful; see the notes after them.", "structure": {"cell": {"a": 9.276, "b": 13.112, "c": 4.629}, "sites": [["Ba", "4g", 0.2345, 0, 0], ["Ba", "4j", 0, 0.2426, 0.5], ["Te", "2c", 0.5, 0, 0.5], ["S", "2d", 0, 0, 0.5], ["S", "4e", 0.25, 0.25, 0]], "relaxed_in": "r²SCAN+rVV10", "starting_structure": "a calculated one from the Alexandria database"}, "values": {"conductivity_W_per_m_K": 1.4, "conductivity_by_axis_W_per_m_K": {"a": 1.5, "b": 1.2, "c": 1.6}, "isotopically_pure_conductivity_W_per_m_K": 1.4, "conductivity_in_100_nm_grains_W_per_m_K": 1.0, "conductivity_by_axis_within_one_100_nm_grain_W_per_m_K": {"a": 1.1, "b": 0.91, "c": 1.1}, "frequency_below_which_heat_is_carried_in_100_nm_grains_cm-1": {"50%": 42, "90%": 96}, "percent_of_heat_by_the_lowest_three_branches_in_100_nm_grains": 70, "lattice_thermal_diffusivity_mm2_per_s": 1.2, "isochoric_heat_capacity_MJ_per_m3_K": 1.17, "heat_carriers": {"median_free_path_nm": 26, "median_speed_km_per_s": 1.8, "median_lifetime_ps": 12, "percent_of_heat_capacity_that_carries_half_the_heat": 0.83}, "frequency_below_which_heat_is_carried_cm-1": {"50%": 31, "90%": 84}, "percent_of_heat_by_frequency_cm-1": {"0 to 20": 29, "20 to 40": 33, "40 to 60": 20, "60 to 80": 7, "80 to 100": 5, "100 to 120": 3, "over 120": 3}, "percent_of_heat_by_branch": {"1": 42, "2": 22, "3": 16, "4": 2, "5": 2, "6": 2, "7 to 24": 14}, "modes_that_carry_the_most_heat": [{"branch": 1, "at": "q = (1/9, 1/5, 1/17)", "equivalent_wavevectors": 8, "frequency_cm-1": 15, "speed_km_per_s": 1.9, "lifetime_ps": 120, "percent_of_heat": 3.6}, {"branch": 2, "at": "q = (1/9, 0, 1/17)", "equivalent_wavevectors": 4, "frequency_cm-1": 11, "speed_km_per_s": 1.9, "lifetime_ps": 210, "percent_of_heat": 3.4}, {"branch": 1, "at": "q = (0, 0, 1/17)", "equivalent_wavevectors": 2, "frequency_cm-1": 8, "speed_km_per_s": 1.9, "lifetime_ps": 270, "percent_of_heat": 2.5}, {"branch": 1, "at": "q = (1/9, 0, 1/17)", "equivalent_wavevectors": 4, "frequency_cm-1": 11, "speed_km_per_s": 1.8, "lifetime_ps": 160, "percent_of_heat": 2.3}, {"branch": 1, "at": "q = (1/9, 0, 0)", "equivalent_wavevectors": 2, "frequency_cm-1": 7, "speed_km_per_s": 1.9, "lifetime_ps": 270, "percent_of_heat": 2.3}, {"branch": 2, "at": "q = (0, 1/5, 0)", "equivalent_wavevectors": 2, "frequency_cm-1": 9, "speed_km_per_s": 1.8, "lifetime_ps": 180, "percent_of_heat": 2.0}, {"branch": 1, "at": "q = (0, 1/5, 0)", "equivalent_wavevectors": 2, "frequency_cm-1": 9, "speed_km_per_s": 1.8, "lifetime_ps": 180, "percent_of_heat": 2.0}, {"branch": 3, "at": "q = (1/9, 0, 0)", "equivalent_wavevectors": 2, "frequency_cm-1": 16, "speed_km_per_s": 3.9, "lifetime_ps": 48, "percent_of_heat": 1.8}], "heat_capacity_weighted_anharmonic_linewidth_percent_of_frequency": 7.9, "cubic_forces_at_classical_thermal_displacements_percent_of_harmonic": 27, "four_phonon_percent_of_heat_carrying_phonons_scattering": 15, "tunnelling_percent_of_conductivity": 11}, "ground_state": {"method": "r²SCAN+rVV10", "program": "dft", "energy_above_hull_meV_per_atom": 41, "magnetic_order": "none"}, "notes_on_the_results": {"notes": ["The conductivity would be 17% higher without four-phonon scattering, and unchanged in the relaxation-time approximation.", "Our own correction for the longest sound waves, which phono3py's mesh samples poorly, gives 10% of the conductivity.", "The grains' walls are taken to scatter every phonon. The conductivity in grains includes 0.16 W/(m K) of tunnelling, which was calculated again with the walls' scattering added to the modes' widths. The values by axis within one grain include tunnelling.", "Tunnelling isn't calculated again for the mean values without four-phonon scattering and with one isotope of each element, but is held at 0.16 W/(m K).", "By the fitted force constants, the lowest optical mode at Γ is 54 cm⁻¹, moving the atoms mostly along a, with 74% of its kinetic energy on Ba (52% on Ba2 and 22% on Ba1) and 20% on Te; and the lowest mode of the waves that double the cell, at the zone-boundary point q = (1, 0, 0) ≡ (0, 1, 0), is 38 cm⁻¹, moving the atoms mostly along c, with 60% of its kinetic energy on Ba (57% on Ba1) and 34% on Te. Under 40 cm⁻¹ the fit can be off by tens of cm⁻¹, and can hide a weak instability. A mode can be low because its atoms are heavy, so these shares needn't show which atom is held most loosely.", "At 600 K its phonons are strongly damped. Heat then also shifts their frequencies, which is left out, and can change the value by a third or more.", "A separate calculation of its harmonic spectrum, by frozen waves, found no imaginary mode at its own wavevectors."]}, "run_times": {"this_property": ["Drawing of randomly displaced supercells: 1 s on 4 vCPUs (AMD EPYC).", "r²SCAN+rVV10 single point, 96 runs: from 5 s (40 atoms, 4 k-points) to 16 s (40 atoms, 8 k-points) on 16 vCPUs (AMD EPYC), summing to 17 min.", "r²SCAN+rVV10 single point, 48 runs: from 14 s (32 atoms, 4 k-points) to 22 s (24 atoms, 2×2×2 k-mesh) on 4 vCPUs (AMD EPYC), summing to 15 min.", "r²SCAN DFPT permittivity and Born charges with their ground state (8 atoms, 54 k-points, further k-points of its own for the field's response): 19 s on 16 vCPUs (AMD EPYC).", "phono3py and FourPhonon, phonon Boltzmann transport with three-phonon scattering and randomly sampled four-phonon processes, after a fit of force constants to given forces (8 atoms, 1,530 three-phonon q-points): 3.3 min on 16 vCPUs (AMD EPYC).", "Together these used 6.7 vCPU-hours."]}}